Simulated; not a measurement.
{"formula": "NiPdCuSb", "space_group": "F-43m", "property": "optical response and colour of a metal", "method": {"name": "r²SCAN", "program": "dft", "known_error": "In our tests on 21 metals, its reflectance near 633 nm missed the measured one by 4 percentage points in the median, but by 19 to 28 in copper, TiN and AuAl₂, and in an earlier test by 38 in VN."}, "notes": ["The spectrum is that of independent particles, without local fields or spin–orbit coupling. The free electrons' damping isn't calculated, but taken as 0.1 eV. The transitions between bands are smeared by 0.1 eV, and their lifetimes, which would smooth peaks and dips, are left out.", "A reflectance is a flat surface's at normal incidence, and the colour is that of its mirror reflection in daylight. They and ε are means over polarisations. The film is free-standing and has that mean ε, and the sunlight is AM1.5G. The sphere is far smaller than the wavelength, and a value for a range is a mean over photon energy. The dip is the lowest clear local minimum from 390 to 750 nm, and its place is only rough.", "r²SCAN puts the filled d bands of Cu too high, so any transitions from them begin too low, in a true metal by some tenths of an eV.", "The lowest plasmon is taken as the first energy at which ε₁ rises through zero with an ε₂ under 2, or under 5 if that zero is sharp. The strongest peak of energy loss can lie far higher. Over 8 eV ε₁ often grazes zero, so the plasmon can be many eV wide, and another zero could have counted. Its energy hasn't been tested against measurement."], "values": {"unscreened_plasma_energy_of_free_electrons_eV": 6.57, "lowest_plasmon_eV": 14.82, "interband_onset_eV": null, "reflectance_percent": {"450 nm": 49, "550 nm": 42, "633 nm": 34, "650 nm": 36}, "permittivity_at_633_nm": {"ε1": 2.3, "ε2": 8.2}, "dip_in_reflectance": {"wavelength_nm": 630, "reflectance_percent": 34}, "interband_ε2": {"0.5 eV": 23, "0.75 eV": 6.7, "1 eV": 3.6, "1.25 eV": 4.9, "1.5 eV": 7.9, "2 eV": 8.0, "3 eV": 11, "5 eV": 5.5}, "colour_CIELAB": {"L*": 70, "a*": -4, "b*": -8, "C*": 9}, "sunlight_absorbed_by_an_opaque_piece_percent": 40, "daylight_through_a_10_nm_film_percent": 35, "absorption_of_a_small_sphere_in_water_um2_per_um3": {"400 to 700 nm": 19, "700 to 1350 nm": 10}, "mean_interband_ε2_from_800_to_2500_nm": 7.1}, "structure": {"cell": {"a": 6.137}, "sites": [["Ni", "4a", 0, 0, 0], ["Pd", "4b", 0.5, 0.5, 0.5], ["Cu", "4c", 0.25, 0.25, 0.25], ["Sb", "4d", 0.75, 0.75, 0.75]], "relaxed_in": "r²SCAN", "starting_structure": "a calculated one from the Alexandria database"}, "ground_state": {"method": "r²SCAN", "program": "dft", "energy_above_hull_meV_per_atom": 115, "magnetic_order": "none"}, "notes_on_the_results": {"notes": ["The mean ε₁ first rises through zero at 1.86 eV, but with an ε₂ of 7.8 that is too damped to count as a plasmon. The lowest zero that is sharp, or has little loss, is the plasmon at 14.82 eV.", "Up to 8 eV, the mean ε₂ of the transitions between bands has local peaks of 15 at 2.5 eV, 10 at 4.4 eV and 10 at 5.7 eV. It is already over 1 at 0.3 eV, the lowest energy that is looked at, so no onset is given. A clear window, in which it stays under 1 just above the plasmon, is looked for only where the plasmon lies under 5 eV.", "Between 0.5 and 5 eV, a small sphere of it in water absorbs with its most prominent peak at 4.88 eV, where its cross-section for each volume is 62 μm² per μm³ and ε is 0.20 + 6.2i. The sphere's plasmon needs ε₁ near −3.5 and a small ε₂."]}, "run_times": {"this_property": ["r²SCAN single point with independent-particle optics (4 atoms, 1,024 k-points, 65 bands, k·p interpolation between the k-points): 28 s on 4 vCPUs (AMD EPYC)."]}}